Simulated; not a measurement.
{"formula": "CoRuAlGe", "space_group": "F-43m", "property": "optical response and colour of a metal", "method": {"name": "r²SCAN", "program": "dft", "known_error": "In our tests on 21 metals, its reflectance near 633 nm missed the measured one by 4 percentage points in the median, but by 19 to 28 in copper, TiN and AuAl₂, and in an earlier test by 38 in VN."}, "notes": ["The spectrum is that of independent particles, without local fields or spin–orbit coupling. The free electrons' damping isn't calculated, but taken as 0.1 eV. The transitions between bands are smeared by 0.1 eV, and their lifetimes, which would smooth peaks and dips, are left out.", "A reflectance is a flat surface's at normal incidence, and the colour is that of its mirror reflection in daylight. They and ε are means over polarisations. The film is free-standing and has that mean ε, and the sunlight is AM1.5G. The sphere is far smaller than the wavelength, and a value for a range is a mean over photon energy.", "These are the figures of the magnetic order that is given, and can change much with that order. The plasma energy and colour can be far off if the moments are false. Its magnetic order, with its orbitals, has less symmetry than the structure, and so adds to any difference between polarisations. Domains, or warmth, would average that part out.", "The lowest plasmon is taken as the first energy at which ε₁ rises through zero with an ε₂ under 2, or under 5 if that zero is sharp. The strongest peak of energy loss can lie far higher. Over 8 eV ε₁ often grazes zero, so the plasmon can be many eV wide, and another zero could have counted. Its energy hasn't been tested against measurement.", "The remaining notes are on the crystal's structure and ground state.", "r²SCAN puts the magnetic metals Cr, Fe and Co too low in energy beside many of their compounds, so one that has been made can seem unstable, most of all where that element is among its competing phases.", "r²SCAN can give a metal moments that are too large, or that the real one lacks, and can choose the wrong order."], "caution": "The crystal's structure or ground state is in some doubt; see the notes after the results.", "structure": {"cell": {"a": 5.848}, "sites": [["Co", "4a", 0, 0, 0], ["Ru", "4b", 0.5, 0.5, 0.5], ["Al", "4c", 0.25, 0.25, 0.25], ["Ge", "4d", 0.75, 0.75, 0.75]], "relaxed_in": "r²SCAN", "starting_structure": "a calculated one from the Alexandria database"}, "values": {"unscreened_plasma_energy_of_free_electrons_eV": 4.09, "lowest_plasmon_eV": 20.5, "interband_onset_eV": null, "reflectance_percent": {"450 nm": 49, "550 nm": 47, "633 nm": 48, "650 nm": 49}, "permittivity_at_633_nm": {"ε1": 3.7, "ε2": 17}, "interband_ε2": {"0.5 eV": 26, "0.75 eV": 25, "1 eV": 26, "1.25 eV": 26, "1.5 eV": 22, "2 eV": 17, "3 eV": 13, "5 eV": 5.5}, "colour_CIELAB": {"L*": 75, "a*": 1, "b*": -1, "C*": 1}, "sunlight_absorbed_by_an_opaque_piece_percent": 48, "daylight_through_a_10_nm_film_percent": 26, "width_of_hyperbolic_range_eV": null, "absorption_of_a_small_sphere_in_water_um2_per_um3": {"400 to 700 nm": 15, "700 to 1350 nm": 5.6}, "mean_interband_ε2_from_800_to_2500_nm": 25}, "ground_state": {"method": "r²SCAN", "program": "dft", "energy_above_hull_meV_per_atom": 98, "magnetic_order": "antiferromagnetic"}, "notes_on_the_results": {"notes": ["The mean ε₁ first rises through zero at 0.78 eV, but with an ε₂ of 29 that is too damped to count as a plasmon. The lowest zero that is sharp, or has little loss, is the plasmon at 20.50 eV.", "Up to 8 eV, the mean ε₂ of the transitions between bands has local peaks of 12 at 6.6 eV and 22 at 7.6 eV. It is already over 1 at 0.3 eV, the lowest energy that is looked at, so no onset is given. A clear window, in which it stays under 1 just above the plasmon, is looked for only where the plasmon lies under 5 eV.", "Between 0.5 and 5 eV, a small sphere of it in water absorbs with its most prominent peak at 4.57 eV, where its cross-section for each volume is 43 μm² per μm³ and ε is 1.6 + 6.7i for the polarisation that absorbs most. The sphere's plasmon needs ε₁ near −3.5 and a small ε₂.", "From 0.74 eV to 1.08 eV, ε₁ is negative for one polarisation and positive for another, and that is the widest of several such stretches. But to count as hyperbolic it has to be larger in size than ε₂ in both, and no such range is 0.05 eV wide. Within that stretch it comes nearest at 0.81 eV, where ε is −3.6 + 31i along c and 3.6 + 28i along a.", "The order of its spins splits polarisations that the structure makes alike, so its contrast between polarisations and any hyperbolic range may owe something to that order, and aren't given as values.", "The remaining notes are on the crystal's structure and ground state.", "In its magnetic order, a distortion strains the crystal by up to 0.3%, which is averaged out in the structure that is given."]}, "run_times": {"this_property": ["r²SCAN single point with independent-particle optics (8 atoms, 864 k-points, 105 bands, k·p interpolation between the k-points, spin-polarised): 3.2 min on 4 vCPUs (AMD EPYC)."]}}